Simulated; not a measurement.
{"formula": "PuCoAl", "space_group": "Amm2", "property": "surface energy and work function", "of": {"face": "(0 1 0)", "termination": "Pu, with Co at 0.59 Å beneath it as cut"}, "method": {"name": "r²SCAN on a slab", "program": "dft", "known_error": "In our r²SCAN tests on four faces of Fe and Ni, work functions were 0.25 to 1.0 eV too low, and Fe's mean surface energy matched measurement; other magnets' are untested."}, "notes": ["The slab was started in the crystal's magnetic order, and no other was tried at the face.", "Its f electrons can settle in other orbitals than the crystal's, which isn't checked directly. In our tests that moved a metal's surface energy by about 0.1 J/m², and made an oxide's far too high.", "The surface stress is rough: in our test on one face of a metal, it went from 0.8 to 1.9 N/m with the mesh and the thickness.", "The moments are sizes, for each element's outermost atoms, however deep those lie. Each is within a sphere whose radius is about 0.4 of its atom's shortest bond, so a change in that bond at the face changes the value by that alone.", "The cut breaks 14.9 Pu–Al (3.07 Å), 14.9 Pu–Co (2.96 Å), 14.9 Pu–Pu (3.53 to 3.59 Å) and 7.4 Co–Al (2.77 Å) bonds per nm², for the two new faces together.", "The slab is bare and stoichiometric. A learned potential (PET-OMat) chose its cut and starting positions, from which r²SCAN relaxed it. A reconstruction may have been missed, and no other thickness was tried.", "The values leave out spin–orbit coupling.", "The remaining notes are on the crystal's structure and ground state.", "r²SCAN puts the magnetic metals Cr, Fe and Co too low in energy beside many of their compounds, so one that has been made can seem unstable, most of all where that element is among its competing phases.", "A partly filled 5f shell has several states in r²SCAN, and a calculation can end in one that is up to 0.1 eV per atom above the lowest, with another gap and another ranking of the magnetic orders. In our tests, r²SCAN's volumes for metals with moments on plutonium ran from 6% too small to 10% too large. An order of the 5f electrons can distort a crystal far more here than it really does: in our tests it strained a cubic one by 3.5%.", "The ground state's moments on plutonium are the spins alone, without the orbital moments that spin–orbit coupling brings. The real moments on plutonium, and their order, may be quite different, and in many such metals they vanish.", "DFT can miss strong correlation in the 5f bands of plutonium, so the real states at the Fermi level may be quite different.", "r²SCAN can give a metal moments that are too large, or that the real one lacks, and can choose the wrong order."], "caution": "The crystal's structure or ground state is in some doubt; see the notes after the results.", "structure": {"cell": {"a": 3.98, "b": 11.695, "c": 6.759}, "sites": [["Pu", "2a", 0, 0, 0], ["Pu", "4d", 0, 0.2067, 0.3452], ["Co", "2a", 0, 0, 0.5636], ["Co", "4e", 0.5, 0.1564, 0.0666], ["Al", "2b", 0.5, 0, 0.3393], ["Al", "4e", 0.5, 0.1167, 0.6823]], "relaxed_in": "r²SCAN", "starting_structure": "a calculated one from the Materials Project", "slab": {"atoms": 18, "thickness_A": 11.7, "surface_cell": {"a": 3.98, "b": 6.76, "gamma": 90.0}}}, "values": {"surface_energy_J_per_m2": 1.41, "work_function_eV": 2.97, "tensile_surface_stress_averaged_over_directions_N_per_m": 0.9, "outer_atoms_move_out_from_slab_middle_A": {"Pu": -0.04}, "moment_within_spheres_of_topmost_atoms_μB": {"Pu": 4.98, "Co": 1.2}, "their_moment_within_spheres_in_the_crystal_μB": {"Pu": 4.55, "Co": 1.14}}, "ground_state": {"method": "r²SCAN", "program": "dft", "energy_above_hull_meV_per_atom": 94, "magnetic_order": "antiferromagnetic"}, "notes_on_the_results": {"notes": ["The remaining notes are on the crystal's structure and ground state.", "The crystal's relaxation began in space group P-62m with 9 atoms in the primitive cell, and didn't keep that symmetry.", "Another structure of this formula, one built by analogy with a form of CeCoAl, in space group C2/m, lies 9 meV per atom below the crystal.", "Against the structure on which the magnetic orders were first compared, the lowest one's relaxation strains the crystal by up to 2.4% and shifts atoms by up to 0.12 Å."]}, "run_times": {"this_property": ["The learned potential PET-OMat, first guess at the structure, which DFT may not use (18 atoms): 9 s on 4 vCPUs (AMD EPYC).", "The learned potential PET-OMat, screening and relaxations of candidate slabs, 3 runs (at most 96 atoms): from 63 s (1 face) to 5.1 min (12 faces) on 16 vCPUs, summing to 7.7 min.", "r²SCAN relaxation in a fixed cell, with its SCF unconverged, 3 runs (spin-polarised, cell with vacuum): from 21 min (36 atoms, 30 k-points) to 3.7 h (72 atoms, 15 k-points) on 16 vCPUs (AMD EPYC), summing to 6.8 h.", "r²SCAN relaxation in a fixed cell, out of memory (72 atoms, 15 k-points, spin-polarised, cell with vacuum): 5 s on 32 vCPUs (Intel Xeon).", "r²SCAN relaxation in a fixed cell (36 atoms, 30 k-points, spin-polarised, cell with vacuum, 10 steps): 2.4 h on 32 vCPUs (AMD EPYC).", "r²SCAN relaxation in a fixed cell (18 atoms, 60 k-points, spin-polarised, cell with vacuum, 6 steps): 14 min on 16 vCPUs (AMD EPYC).", "r²SCAN single point, 4 runs (spin-polarised): from 6.0 min (18 atoms, 112 k-points, cell with vacuum) to 26 min (36 atoms, 56 k-points, cell with vacuum) on 16 vCPUs (AMD EPYC), summing to 50 min.", "Together these used 205 vCPU-hours.", "These runs were for 3 cuts of its faces together."]}}